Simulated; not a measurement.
{"formula": "C10H18F6N4Si", "space_group": "P2_1/c", "property": "electric field gradients and quadrupole couplings", "method": {"name": "r²SCAN+rVV10", "program": "dft", "known_error": "In our tests on 74 crystals, 83 quadrupole couplings of various elements lay typically 10% from the measured ones, and within 25% four times in five, though small ones can be far off."}, "notes": ["The gradients are for atoms at rest. Vzz is the tensor's principal value of largest size. A coupling is the size of eQVzz/h, for the isotope's tabulated quadrupole moment Q (Stone, IAEA, INDC(NDS)-0833, 2021). A site's number counts its element's sites in the structure's order.", "Our tests had no ²H, and no ¹⁴N in a molecule. Where water or a CH₃, NH₃ or NH₄ group turns, a measured coupling is an average, and can be far smaller.", "The remaining notes are on the crystal's structure and ground state.", "In a crystal of molecules, the gap in r²SCAN+rVV10 was typically 35 to 45% narrower than by G₀W₀ in our tests."], "values": {"sites": {"N1": {"Vzz_1e21_V_per_m2": -4.23, "asymmetry": 0.01, "Vzz_axis": "at 88° to its shortest bond (to C)", "isotope": "14N", "quadrupole_coupling_size_MHz": 2.09, "highest_NQR_line_MHz": 1.57}, "N2": {"Vzz_1e21_V_per_m2": -3.96, "asymmetry": 0.03, "Vzz_axis": "at 90° to its shortest bond (to C)", "isotope": "14N", "quadrupole_coupling_size_MHz": 1.96, "highest_NQR_line_MHz": 1.48}, "H1": {"Vzz_1e21_V_per_m2": 2.59, "asymmetry": 0.12, "isotope": "2H", "quadrupole_coupling_size_MHz": 0.179, "highest_NQR_line_MHz": 0.14}, "H2": {"Vzz_1e21_V_per_m2": 2.75, "asymmetry": 0.09, "isotope": "2H", "quadrupole_coupling_size_MHz": 0.19, "highest_NQR_line_MHz": 0.147}, "H3": {"Vzz_1e21_V_per_m2": 2.64, "asymmetry": 0.07, "isotope": "2H", "quadrupole_coupling_size_MHz": 0.182, "highest_NQR_line_MHz": 0.14}, "H4": {"Vzz_1e21_V_per_m2": 2.7, "asymmetry": 0.09, "isotope": "2H", "quadrupole_coupling_size_MHz": 0.186, "highest_NQR_line_MHz": 0.144}, "H5": {"Vzz_1e21_V_per_m2": 2.75, "asymmetry": 0.07, "isotope": "2H", "quadrupole_coupling_size_MHz": 0.19, "highest_NQR_line_MHz": 0.146}, "H6": {"Vzz_1e21_V_per_m2": 2.68, "asymmetry": 0.1, "isotope": "2H", "quadrupole_coupling_size_MHz": 0.185, "highest_NQR_line_MHz": 0.143}, "H7": {"Vzz_1e21_V_per_m2": 2.69, "asymmetry": 0.1, "isotope": "2H", "quadrupole_coupling_size_MHz": 0.186, "highest_NQR_line_MHz": 0.144}, "H8": {"Vzz_1e21_V_per_m2": 2.76, "asymmetry": 0.09, "isotope": "2H", "quadrupole_coupling_size_MHz": 0.191, "highest_NQR_line_MHz": 0.148}, "H9": {"Vzz_1e21_V_per_m2": 2.7, "asymmetry": 0.1, "isotope": "2H", "quadrupole_coupling_size_MHz": 0.187, "highest_NQR_line_MHz": 0.145}, "Si": {"Vzz_1e21_V_per_m2": -0.3, "asymmetry": 0.34}, "C1": {"Vzz_1e21_V_per_m2": -2.08, "asymmetry": 0.19}, "C2": {"Vzz_1e21_V_per_m2": -2.76, "asymmetry": 0.36}, "C3": {"Vzz_1e21_V_per_m2": 4.27, "asymmetry": 0.07}, "C4": {"Vzz_1e21_V_per_m2": -2.76, "asymmetry": 0.38}, "C5": {"Vzz_1e21_V_per_m2": 4.27, "asymmetry": 0.19}, "F1": {"Vzz_1e21_V_per_m2": 11.6, "asymmetry": 0.06}, "F2": {"Vzz_1e21_V_per_m2": 11.5, "asymmetry": 0.05}, "F3": {"Vzz_1e21_V_per_m2": 11.4, "asymmetry": 0.04}}}, "structure": {"cell": {"a": 8.195, "b": 9.543, "c": 11.626, "beta": 134}, "sites": [["N", "4e", 0.0089, 0.0194, 0.3629], ["N", "4e", 0.3139, 0.6041, 0.0305], ["H", "4e", -0.0053, 0.7075, 0.8525], ["H", "4e", 0.1562, 0.2236, 0.4541], ["H", "4e", 0.2627, 0.5335, 0.3836], ["H", "4e", 0.2471, 0.6674, 0.2681], ["H", "4e", 0.3388, 0.4968, 0.2749], ["H", "4e", 0.3604, 0.6829, 0.579], ["H", "4e", 0.4192, 0.2062, 0.2589], ["H", "4e", 0.4399, 0.2359, 0.4189], ["H", "4e", 0.4477, 0.5637, 0.8292], ["Si", "2a", 0, 0, 0], ["C", "4e", 0.0902, 0.6108, 0.9048], ["C", "4e", 0.1852, 0.112, 0.4642], ["C", "4e", 0.2267, 0.5563, 0.2761], ["C", "4e", 0.378, 0.0343, 0.5698], ["C", "4e", 0.4635, 0.725, 0.1132], ["F", "4e", 0.0684, 0.0945, 0.1518], ["F", "4e", 0.13, 0.6422, 0.6221], ["F", "4e", 0.2484, 0.0488, 0.0581]], "relaxed_in": "r²SCAN+rVV10", "starting_structure": "a measured one from the Crystallography Open Database"}, "ground_state": {"method": "r²SCAN+rVV10", "program": "dft", "energy_above_hull_meV_per_atom": 163, "magnetic_order": "none"}, "notes_on_the_results": {"notes": ["By Löwdin's projections, N1's p orbital along the axis of Vzz holds 1.42 electrons, and the two across it 1.20 each on average; N2's p orbital along the axis of Vzz holds 1.42 electrons, and the two across it 1.20 each on average. These counts move charge from anions to cations, so they compare only between sites with like neighbours, and to about 0.03 electron. In our tests such counts followed large changes of a gradient, but not always those of about 10%.", "The remaining notes are on the crystal's structure and ground state.", "Its volume ends 7% smaller than in the measured structure from which it began. The calculation leaves out thermal and zero-point expansion."]}, "run_times": {"this_property": ["r²SCAN+rVV10 single point with electric field gradients (78 atoms, 72 k-points): 17 s on 16 vCPUs (AMD EPYC).", "r²SCAN+rVV10 single point (78 atoms, 72 k-points): 96 s on 16 vCPUs (Intel Xeon).", "Together these used 30 vCPU-minutes."]}}